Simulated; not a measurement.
{"formula": "KTlRhF6", "space_group": "P312", "property": "relaxed structure and formation energy", "method": {"name": "r²SCAN", "program": "our DFT code", "known_error": "On oxides and halides in our tests, it missed measured formation enthalpies by 0.07 eV per atom and volumes by 1% on average. Its competing phases and elements may have used any of our builds. Put on one zero, their energies agreed within 0.13 meV per atom in nine of ten, but about one magnetic run in fifty ended in another state."}, "notes": ["A learned potential took the relaxation's first steps, and DFT finished it. No distortion of lower symmetry was looked for, except any that an order of spins or orbitals brings, so the crystal may be unstable against one.", "The values with spin–orbit coupling rest on a further run, with no atom moved and the spins started along c. All the others leave it out. In our tests on six compounds, our DFT code and VASP differed by 0.01 eV per atom on average in the coupling's effect on the formation energy.", "The hull is built from a list of measured and predicted phases of these elements, in the same method. Most of those were relaxed by a learned potential and then loosely by DFT, which in a few left the potential's cell as it was.", "In our tests the cohesive energies of 22 transition metals missed by 0.4 eV per atom on average, and a compound carries its elements' errors in proportion.", "Without spin–orbit coupling, which lowers free atoms of Tl, Pb, Bi and Po, the cohesive energy is too high.", "The formation energy is relative to bcc K, hcp Tl, fcc Rh and F₂ molecules.", "Our list of phases has no other structure of this formula, so none was compared.", "Its gap is called direct or indirect in the zone of the magnetic cell, which is twice as large as the crystal's primitive cell and folds its bands.", "The magnetic orders were compared without spin–orbit coupling, which is strong on Rh, and can change which is lowest.", "r²SCAN can choose the wrong magnetic order, or give one to a crystal that really has none."], "caution": "Some of these results are doubtful; see the notes after them.", "structure": {"cell": {"a": 6.151, "c": 5.02}, "sites": [["K", "1a", 0, 0, 0], ["Tl", "1d", "1/3", "2/3", 0.5], ["Rh", "1f", "2/3", "1/3", 0.5], ["F", "6l", 0.4024, 0.0729, 0.7152]], "relaxed_in": "r²SCAN", "before_relaxation": {"source": "a calculated one from the Alexandria database", "space_group": "P312", "cell": {"a": 6.254, "c": 5.114}, "sites": [["K", "1a", 0, 0, 0], ["Tl", "1d", "1/3", "2/3", 0.5], ["Rh", "1f", "2/3", "1/3", 0.5], ["F", "6l", 0.4021, 0.0727, 0.7142]]}}, "values": {"formation_energy_eV_per_atom": -2.134, "energy_above_hull_meV_per_atom": 66, "cohesive_energy_eV_per_atom": 3.65, "band_gap_eV": 0.29, "gap_is_direct": false, "least_direct_gap_eV": 0.41, "density_g_per_cm3": 4.65, "volume_Å3_per_atom": 18.27, "magnetic_order": "antiferromagnetic", "kind_of_order_is_decided_in_this_method": true, "net_moment_μB_per_formula_unit": 0.0, "formation_energy_with_spin_orbit_eV_per_atom": -2.116, "band_gap_with_spin_orbit_eV": 0.21, "dimensions_of_bonding": 3, "is_polar": false, "nearest_neighbours_Å": {"Rh–F": 1.94, "Tl–F": 2.56, "K–F": 2.69}, "neighbours": {"K": "6 F at 2.69 Å [KF₆ octahedron, angles 75 to 99°]", "Tl": "6 F at 2.56 Å", "Rh": "6 F at 1.94 Å [RhF₆ octahedron]", "F": "1 Rh at 1.94 Å, 1 Tl at 2.56 Å and 1 K at 2.69 Å"}, "shortest_distances_of_other_pairs_Å": {"Tl–Rh": 3.55}, "lowest_mixture_of_other_formulas": [{"formula": "K5Rh3F14", "space_group": "P4/mnc", "share_of_atoms": 0.407, "formation_energy_eV_per_atom": -2.445, "structure_is_by_analogy": true}, {"formula": "TlRhF4", "space_group": "C2/c", "share_of_atoms": 0.222, "formation_energy_eV_per_atom": -1.897, "structure_is_from": "OQMD"}, {"formula": "KTl2F7", "space_group": "C2/m", "share_of_atoms": 0.185, "formation_energy_eV_per_atom": -2.268, "structure_is_by_analogy": true}, {"formula": "Tl2RhF7", "space_group": "P2_1/c", "share_of_atoms": 0.185, "formation_energy_eV_per_atom": -1.955, "structure_is_by_analogy": true}], "energy_above_that_mixture_meV_per_atom": 66}, "notes_on_the_results": {"notes": ["Through its 6 F, Tl shares edges with 3 Rh. Through its 6 F, Rh shares edges with 3 Tl. That count leaves out K.", "Spin–orbit coupling changes the gap by at most a third, and on average narrows the direct gaps by under a third of the least one, so the bands are taken not to be inverted by it.", "Without a U, the gap in r²SCAN of a compound with moments on an open d shell can be several times too narrow."]}, "run_times": {"relaxation_and_ground_state": ["The learned potential PET-MAD, first guess at the structure, which DFT may not use (9 atoms): 11 s on 4 vCPUs (AMD EPYC).", "Our DFT code, r²SCAN single point, 6 runs: from 11 s (9 atoms, 150 k-points, light settings) to 30 s (9 atoms, 288 k-points, spin-polarised) on 4 vCPUs (Intel Xeon), summing to 1.9 min.", "Our DFT code, r²SCAN single point, 2 runs (18 atoms, 96 k-points, spin-polarised, light settings): 16 to 57 s each on 16 vCPUs (Intel Xeon).", "Our DFT code, r²SCAN relaxation, 4 runs (spin-polarised): from 10 s (9 atoms, 150 k-points, 2 steps) to 39 s (9 atoms, 7×7×7 k-mesh, 9 steps) on 16 vCPUs (Intel Xeon), summing to 81 s.", "Our DFT code, r²SCAN single point with band energies, 3 runs (18 atoms, spin-polarised): from 10 s (48 k-points, bands at 12 k-points) to 21 s (144 k-points, bands at 51 k-points) on 16 vCPUs (Intel Xeon), summing to 47 s.", "Our DFT code, r²SCAN+SOC single point with band energies, 2 runs (18 atoms, 48 k-points): 22 s (with a search for the band edges over many further k-points) and 28 s (bands at 12 k-points) on 16 vCPUs (Intel Xeon).", "Together these used 75 vCPU-minutes."]}}